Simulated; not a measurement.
{"formula": "RbGdW2O8", "space_group": "C2/c", "property": "altermagnetism and spin splitting", "method": {"name": "r²SCAN", "program": "dft", "known_error": "Its classing of a given order agreed with a second analysis for all 137 antiferromagnets in our tests, so it is as sure as the calculated order and structure."}, "notes": ["These values belong to the calculated collinear order, which may well not be the real one, and another order would have others.", "The values leave out spin–orbit coupling.", "The remaining notes are on the crystal's structure and ground state.", "In a wide-gap oxide of Ti, V, Nb, Ta, Mo or W, the gap in r²SCAN is typically 0 to 15% below the measured edge of absorption, by our tests.", "r²SCAN can choose the wrong magnetic order, or give one to a crystal that really has none."], "caution": "The crystal's structure or ground state is in some doubt; see the notes after the results.", "values": {"is_altermagnet": false, "largest_spin_moment_within_a_sphere_μB": 6.87}, "structure": {"cell": {"a": 10.729, "b": 10.537, "c": 7.604, "beta": 130.53}, "sites": [["Rb", "4e", 0, 0.1977, 0.25], ["Gd", "4e", 0, 0.7726, 0.25], ["W", "8f", 0.1942, 0.499, 0.732], ["O", "8f", 0.0237, 0.3931, 0.9719], ["O", "8f", 0.1301, 0.0785, 0.6939], ["O", "8f", 0.1881, 0.4291, 0.4379], ["O", "8f", 0.2273, 0.1569, 0.1317]], "relaxed_in": "r²SCAN", "starting_structure": "a measured one from the Crystallography Open Database"}, "ground_state": {"method": "r²SCAN", "program": "dft", "energy_above_hull_meV_per_atom": 0, "magnetic_order": "antiferromagnetic", "kind_of_order_is_decided_in_this_method": false}, "notes_on_the_results": {"notes": ["In the calculated order, spins are opposed in all of the Gd–Gd pairs at 4.12 Å. The real crystal's pattern can be another.", "It isn't an altermagnet, since an inversion takes one spin's atoms to the other's, which makes the two spins' bands the same at every k-point. None of the orders that were searched is one.", "The remaining notes are on the crystal's structure and ground state.", "Learned potentials relaxed some other structures of this formula and put them higher, and DFT didn't calculate them, so one may still be lower.", "The magnetic order is undecided, since the lowest states are too close to rank with confidence."]}}